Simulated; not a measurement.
{"formula": "W4Pt5Cu", "space_group": "P4/mmm", "property": "optical response and colour of a metal", "method": {"name": "r²SCAN", "program": "dft", "known_error": "In our tests on 21 metals, its reflectance near 633 nm missed the measured one by 4 percentage points in the median, but by 19 to 28 in copper, TiN and AuAl₂, and in an earlier test by 38 in VN."}, "notes": ["The spectrum is that of independent particles, without local fields or spin–orbit coupling. The free electrons' damping isn't calculated, but taken as 0.1 eV. The transitions between bands are smeared by 0.1 eV, and their lifetimes, which would smooth peaks and dips, are left out.", "A reflectance is a flat surface's at normal incidence, and the colour is that of its mirror reflection in daylight. They and ε are means over polarisations. The film is free-standing and has that mean ε, and the sunlight is AM1.5G. The sphere is far smaller than the wavelength, and a value for a range is a mean over photon energy.", "The lowest plasmon is taken as the first energy at which ε₁ rises through zero with an ε₂ under 2, or under 5 if that zero is sharp. The strongest peak of energy loss can lie far higher. Over 8 eV ε₁ often grazes zero, so the plasmon can be many eV wide, and another zero could have counted. Its energy hasn't been tested against measurement."], "structure": {"cell": {"a": 2.733, "c": 19.962}, "sites": [["W", "2g", 0, 0, 0.1031], ["W", "2g", 0, 0, 0.3101], ["Pt", "1c", 0.5, 0.5, 0], ["Pt", "2h", 0.5, 0.5, 0.2062], ["Pt", "2h", 0.5, 0.5, 0.4068], ["Cu", "1b", 0, 0, 0.5]], "relaxed_in": "r²SCAN", "starting_structure": "a calculated one from the Alexandria database"}, "values": {"unscreened_plasma_energy_of_free_electrons_eV": 5.42, "least_unscreened_plasma_energy_over_polarisations_eV": 3.76, "polarisation_of_plasmon_and_onset": "across c", "lowest_plasmon_eV": 14.11, "interband_onset_eV": null, "reflectance_percent": {"450 nm": 60, "550 nm": 58, "633 nm": 59, "650 nm": 61}, "permittivity_at_633_nm": {"ε1": -1.1, "ε2": 27}, "interband_ε2": {"0.5 eV": 87, "0.75 eV": 51, "1 eV": 46, "1.25 eV": 40, "1.5 eV": 36, "2 eV": 27, "3 eV": 21, "5 eV": 12}, "plasmonic_quality_−ε1/ε2_at_633_nm": 0.04, "colour_CIELAB": {"L*": 81, "a*": 1, "b*": -1, "C*": 2}, "sunlight_absorbed_by_an_opaque_piece_percent": 35, "daylight_through_a_10_nm_film_percent": 15, "width_of_hyperbolic_range_eV": 0.0, "absorption_of_a_small_sphere_in_water_um2_per_um3": {"400 to 700 nm": 10, "700 to 1350 nm": 3.7}, "mean_interband_ε2_from_800_to_2500_nm": 48}, "ground_state": {"method": "r²SCAN", "program": "dft", "energy_above_hull_meV_per_atom": 59, "magnetic_order": "none"}, "notes_on_the_results": {"notes": ["The free electrons' plasma energy is 5.42 eV (6.1 across c and 3.8 along c). The plasmon is given for light polarised across c, where the crystal conducts best. That polarisation's ε₁ first rises through zero at 1.93 eV, but with an ε₂ of 31 that is too damped to count as a plasmon. The lowest zero that is sharp, or has little loss, is the plasmon at 14.11 eV.", "For light polarised across c, the ε₂ of the transitions between bands is already over 1 at 0.3 eV, the lowest energy that is looked at, so no onset is given. A clear window, in which it stays under 1 just above the plasmon, is looked for only where the plasmon lies under 5 eV.", "At 633 nm, by axis, ε is 0.32 + 31i across c and −3.9 + 19i along c. Depending on the polarisation, it reflects 60% across c and 57% along c, a contrast of 3 points.", "The absorption of a small sphere of it in water has no strong, clear peak between 0.5 and 5 eV, but rises to 46 μm² per μm³ by 5 eV. The sphere's plasmon needs ε₁ near −3.5 and a small ε₂.", "From 3.82 eV to 4.97 eV, ε₁ is negative for one polarisation and positive for another, and that is the widest of several such stretches. But to count as hyperbolic it has to be larger in size than ε₂ in both, and no such range is 0.05 eV wide. Within that stretch it comes nearest at 4.36 eV, where ε is −6.4 + 13i across c and 3.2 + 13i along c."]}, "run_times": {"this_property": ["r²SCAN single point with independent-particle optics (10 atoms, 484 k-points, 242-point k-mesh for the optics, 178 bands, k·p interpolation between the k-points): 2.1 min on 4 vCPUs (AMD EPYC)."]}}